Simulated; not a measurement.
{"formula": "SnGeSiO6", "space_group": "P312", "property": "refractive index and optical absorption", "method": {"name": "r²SCAN by independent particles, moved to HSE06's gap, without excitons, local fields, phonons or spin–orbit coupling", "program": "dft", "known_error": "In our tests on 54 crystals with direct gaps over 1.2 eV, it missed the refractive index measured below the gap by 3% on average, while Abbe numbers were about a quarter too high, and absorption near the edge was often only half the measured."}, "notes": ["The remaining notes are on the crystal's structure and ground state.", "The gap in r²SCAN is typically 20 to 30% too narrow, by our tests."], "structure": {"cell": {"a": 4.762, "c": 4.398}, "sites": [["Sn", "1a", 0, 0, 0], ["Ge", "1d", "1/3", "2/3", 0.5], ["Si", "1f", "2/3", "1/3", 0.5], ["O", "6l", 0.3647, 0.0139, 0.7259]], "relaxed_in": "r²SCAN", "starting_structure": "a calculated one from the Alexandria database"}, "values": {"refractive_index_at_long_wavelengths": 1.88, "electronic_permittivity": 3.55, "refractive_index_at_589_nm": 1.91, "refractive_index_at_589_nm_by_polarisation": {"across c": 1.92, "along c": 1.89}, "birefringence_at_long_wavelengths": 0.03, "birefringence_at_589_nm": 0.028, "abbe_number": 51, "onset_of_direct_absorption_at_1_per_μm_eV": 4.36, "onset_above_band_gap_eV": 0.15, "onset_of_direct_absorption_at_10_per_μm_eV": 6.51, "direct_absorption_at_589_nm_per_μm": 0, "efficiency_of_an_ideal_solar_cell_0.5_μm_thick_by_direct_absorption_percent": 0.0}, "ground_state": {"method": "r²SCAN", "program": "dft", "energy_above_hull_meV_per_atom": 63, "magnetic_order": "none"}, "notes_on_the_results": {"notes": ["Every transition is moved up by 1.12 eV, which makes the least direct gap 4.27 eV, as in HSE06. The band gap in HSE06 is 4.21 eV, and without phonons nothing is absorbed between the two.", "The transition across r²SCAN's least direct gap, at Γ, is allowed: its Kane energy 2|p|²/m is 1.72 eV, as a mean over polarisations (0.00 across c and 5.2 along c).", "Some polarisation reaches 1 per μm at 4.28 eV, and at 4.74 eV all of them do, a spread of 0.46 eV. By axis, it is first reached at 4.74 eV across c and 4.28 eV along c.", "Up to 11 eV, the mean ε₂, smoothed by 0.1 eV, has a peak of 2.7 at 9.3 eV.", "The onsets share the error of HSE06's gap. In our tests on crystals other than halides to which it gave 4 to 6 eV, HSE06 missed 14 measured band gaps by 0.4 eV on average, nearly always too narrow, and 28 edges of absorption by as much, either way."]}, "run_times": {"this_property": ["HSE06 single point with band energies (9 atoms, 80 k-points, bands at 5 k-points): 17 s on 16 vCPUs (AMD EPYC).", "r²SCAN single point with independent-particle optics (9 atoms, 252 k-points, 57 bands, k·p interpolation between the k-points): 24 s on 4 vCPUs (AMD EPYC).", "r²SCAN single point with independent-particle optics (9 atoms, 252 k-points, 1 k-point for the optics, 14 empty bands): 9 s on 4 vCPUs (AMD EPYC).", "Together these used 6.7 vCPU-minutes."]}}